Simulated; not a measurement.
{"formula": "Sr2CuGa3Al4", "space_group": "P-4m2", "property": "electric field gradients and quadrupole couplings", "method": {"name": "r²SCAN", "program": "dft", "known_error": "In our tests on 74 crystals, 83 quadrupole couplings of various elements lay typically 10% from the measured ones, and within 25% four times in five, though small ones can be far off."}, "notes": ["The gradients are for atoms at rest. Vzz is the tensor's principal value of largest size. A coupling is the size of eQVzz/h, for the isotope's tabulated quadrupole moment Q (Stone, IAEA, INDC(NDS)-0833, 2021). A site's number counts its element's sites in the structure's order."], "caution": "Some of these results are doubtful; see the notes after them.", "values": {"sites": {"Sr": {"Vzz_1e21_V_per_m2": -1.97, "asymmetry": 0.63, "isotope": "87Sr", "quadrupole_coupling_size_MHz": 14.5, "highest_NQR_line_MHz": 2.33}, "Cu": {"Vzz_1e21_V_per_m2": -2.95, "asymmetry": 0.0, "Vzz_axis": "along c", "isotope": "63Cu", "quadrupole_coupling_size_MHz": 15.7, "highest_NQR_line_MHz": 7.84}, "Ga1": {"Vzz_1e21_V_per_m2": -5.69, "asymmetry": 0.0, "isotope": "69Ga", "quadrupole_coupling_size_MHz": 23.5, "highest_NQR_line_MHz": 11.8}, "Ga2": {"Vzz_1e21_V_per_m2": -2.27, "asymmetry": 0.16, "isotope": "69Ga", "quadrupole_coupling_size_MHz": 9.4, "highest_NQR_line_MHz": 4.72}, "Al1": {"Vzz_1e21_V_per_m2": -1.4, "asymmetry": 0.0, "isotope": "27Al", "quadrupole_coupling_size_MHz": 4.97, "highest_NQR_line_MHz": 1.49}, "Al2": {"Vzz_1e21_V_per_m2": -1.61, "asymmetry": 0.0, "isotope": "27Al", "quadrupole_coupling_size_MHz": 5.7, "highest_NQR_line_MHz": 1.71}, "Al3": {"Vzz_1e21_V_per_m2": -0.39, "asymmetry": 0.93, "isotope": "27Al", "quadrupole_coupling_size_MHz": 1.39, "highest_NQR_line_MHz": 0.373}}}, "structure": {"cell": {"a": 4.314, "c": 11.016}, "sites": [["Sr", "2g", 0, 0.5, 0.2437], ["Cu", "1a", 0, 0, 0], ["Ga", "1b", 0.5, 0.5, 0], ["Ga", "2g", 0, 0.5, 0.6401], ["Al", "1c", 0.5, 0.5, 0.5], ["Al", "1d", 0, 0, 0.5], ["Al", "2g", 0, 0.5, 0.8767]], "relaxed_in": "r²SCAN", "starting_structure": "a calculated one from the Alexandria database"}, "ground_state": {"method": "r²SCAN", "program": "dft", "energy_above_hull_meV_per_atom": 49, "magnetic_order": "none"}, "notes_on_the_results": {"notes": ["By Löwdin's projections, Cu's d orbitals hold 9.72 electrons, and dxy + dx²−y² − (dxz + dyz)/2 − dz² is +0.01, with z along the axis of Vzz. These counts move charge from anions to cations, so they compare only between sites with like neighbours, and to about 0.03 electron. A positive imbalance makes Vzz more positive, but uneven p orbitals, which aren't counted, often outweigh it.", "At Sr, Ga1, Ga2, Al1, Al2 and Al3, a coarser mesh of k-points may change the gradient by up to a quarter, or by 0.04 × 10²¹ V/m² where it is small.", "Where the asymmetry is near 1, Vzz's sign and axis say little."]}, "run_times": {"this_property": ["r²SCAN single point with electric field gradients, 2 runs (10 atoms): 12 s (968 k-points) and 21 s (1,960 k-points) on 16 vCPUs (AMD EPYC).", "r²SCAN single point (10 atoms, 432 k-points): 32 s on 4 vCPUs (AMD EPYC).", "Together these used 11 vCPU-minutes."]}}